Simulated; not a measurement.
{"formula": "TlYTe2", "space_group": "R-3m", "property": "Bader charges", "method": {"name": "r²SCAN+rVV10, with Bader's analysis of the density", "program": "our DFT code", "known_error": "In our tests on over 100 crystals, our DFT code's and VASP's mean charges of an element differed by 0.01 e in the median, and by about 0.3 e at most, in perchlorates, where our DFT code's match a calculation with all the electrons."}, "notes": ["A Bader charge is not an oxidation state: in a salt it's usually smaller, and in an alloy it also counts how the atoms share the space.", "Our own script averages the atoms' charges, and gives any maximum of the density on a bond between two like atoms of a non-metal or metalloid to those atoms.", "The values leave out spin–orbit coupling.", "The remaining notes are on the crystal's structure and ground state.", "Without spin–orbit coupling, a narrow gap in r²SCAN+rVV10 of a compound of Sb, Te, Hg or Tl can be too wide as well as too narrow.", "With spin–orbit coupling a gap in r²SCAN+rVV10 is usually too narrow, so it needn't be nearer the real one than the gap without."], "structure": {"cell": {"a": 4.414, "c": 24.259}, "sites": [["Tl", "3a", 0, 0, 0], ["Y", "3b", 0, 0, 0.5], ["Te", "6c", 0, 0, 0.2386]], "relaxed_in": "r²SCAN+rVV10", "starting_structure": "a calculated one from the Materials Project"}, "values": {"mean_charges_e": {"Tl": 0.5, "Y": 1.85, "Te": -1.18}, "mean_basin_volumes_Å3": {"Tl": 31.9, "Y": 16.6, "Te": 44.0}}, "ground_state": {"method": "r²SCAN+rVV10", "program": "our DFT code", "energy_above_hull_meV_per_atom": 0, "magnetic_order": "none"}, "run_times": {"this_property": ["Our DFT code, r²SCAN+rVV10 single point with Bader charges (4 atoms, 338 k-points): 10 s on 4 vCPUs (AMD EPYC)."]}}